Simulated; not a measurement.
{"material": "amorphous SiO₂/largely crystalline HfO₂ with an oxide layer of 75% Y and 25% Gd", "family": "dipole layers between amorphous silica and largely crystalline hafnia", "design": {"dopant": "Y", "codopant": "Gd", "share": 25}, "added_cations_1e14_per_cm2": {"Gd": 1.81, "Y": 5.44}, "method": "Learned potentials made this structure. NEP89 quenched the two films, and PET-MAD relaxed them, and then, with every mass set to 25 u, melted the middle of the stack at 5000 K, held it at 3200 K for 4.5 ps, cooled it to 1400 K in 9 ps and then to 100 K, and relaxed it. r²SCAN in VASP at 420 eV (PAW, Γ point, dipole correction) then relaxed it for up to 12 steps, towards 0.12 eV/Å. Atoms tagged 0 stayed where the potentials put them, and those tagged 2 moved as one body. A threshold shift is the vacuum step of a blank, which is the same stack with a layer of HfO₂, less this stack's. The learned potential is poor for open 4f shells, so it melted Y in place of Gd, and only the DFT relaxation tells the two apart. There Gd is trivalent, with its 4f electrons held in the core, so their levels are left out of the gap. Our DFT code has no PAW file of Eu, Gd or Yb with 4f in the core, so VASP calculated these cells. The undoped ones are our DFT code's.", "check_against_measurements": "This method missed its check: for six elements, differences between mean shifts were 0.32 V off, where 0.25 was allowed and predicting no change gives 0.44. That supports a large change's direction, and not its size. The other quantities are unchecked. Measured with Gd alone, in other stacks: about −0.35 V from a cap of unknown dose, though +0.11 V without the gate's silicon overlayer (Caraveo-Frescas et al., Applied Physics Letters, 2012). Measured with Y alone, in other stacks: −0.14 V for 0.1 nm of its oxide, and −0.22 V for 0.7 nm (Zheng et al., IEEE Transactions on Electron Devices, 2022).", "limits": "There is no silicon channel, gate metal or fixed charge, and the layer was put at the interface by hand. The potentials have no explicit long-range electrostatics. PET-MAD's energies favour large dipoles more than r²SCAN's do, so it probably exaggerates differences between layers. The slab's free faces can set its gap. The melt's height is fixed by an assumed volume for each oxide, which the added thickness mostly repeats.", "note": "This is one small glass. Its step scatters from glass to glass by 0.6 to 1.2 V, depending on the layer, so only the mean of many is a prediction. A state's shares are of its weight inside VASP's PAW spheres, and another division would give other shares.", "zero_of_the_shifts": "The blank only adds HfO₂ to HfO₂, which should shift nothing, yet its vacuum step lies 0.26 ± 0.05 V from that of the stack with no layer, for an unknown cause. So the zero of these shifts is unsure by about that much, and those from the blank were mostly more negative than the measured ones.", "threshold_shift_of_all_cells_V": {"mean": -0.417, "standard_error": 0.066, "cells": 128, "mean_from_the_stack_with_no_layer": -0.152}, "r2SCAN": {"vacuum_step_hafnia_less_silica_eV": -1.602, "slab_gap_eV": 3.857, "highest_filled_state_shares": {"O": 0.97, "Si": 0.01, "Hf": 0.0, "Y": 0.02, "Gd": 0.0}, "lowest_empty_state_shares": {"O": 0.22, "Si": 0.01, "Hf": 0.39, "Y": 0.22, "Gd": 0.16}, "threshold_shift_V": 0.313, "largest_force_left_eV_per_angstrom": 0.078, "dopants": {"Gd": {"effective_coordination_number": 5.53, "oxygen_bond_angstrom": 2.284, "share_of_its_oxygens_on_Si": 0.2, "share_of_its_oxygens_on_Hf": 0.8}, "Y": {"effective_coordination_number": 5.08, "oxygen_bond_angstrom": 2.26, "share_of_its_oxygens_on_Si": 0.39, "share_of_its_oxygens_on_Hf": 0.68}}, "Si_O_Si_bridges": 42, "oxygens_on_one_Si": 12, "O_O_bonds": 0}, "structure_from_the_learned_potentials": {"cell_angstrom": [10.5, 10.5, 29.0], "elements": "O O O Si O Si Si Si Si O O O Si O O Si O O Si O Si O O Si O Si O Si O Si O O O O O Si O O Si O Si O O O O O O Si O O O O O O O Si O Si Si Si Si O Si O O O O O Si O O O O Hf O Hf Hf O O O O O O O O O Hf Hf O O O Hf O Hf O O O O Hf O Hf O O O Hf O Hf Hf O O O O Hf Hf Hf O Hf Hf O Hf O O O Hf Hf Hf O O O Hf O Hf O O O O O O O O Hf O O O O Y O O Y Y O O Y O O O Gd O Gd O O O Y Y", "tags": "10100111100101111100001100001000111111010101001000010001111010110101010022122122122221112121112222212211211121221221111211112212122111212111122211111111111111111111", "positions_angstrom": [[2.993, 5.816, 10.094], [8.64, 5.703, 7.64], [2.157, 9.735, 9.065], [5.654, 4.928, 6.831], [6.681, 10.021, 8.94], [5.898, 0.942, 9.218], [0.343, 4.678, 12.31], [0.969, 9.247, 11.994], [1.781, 4.968, 9.455], [6.353, 4.644, 8.277], [8.553, 8.902, 7.522], [8.76, 1.913, 11.566], [1.719, 0.686, 8.621], [8.468, 2.324, 14.535], [9.812, 7.134, 15.061], [9.094, 0.377, 11.157], [4.515, 0.828, 10.078], [9.322, 4.252, 12.806], [2.967, 1.622, 6.052], [2.766, 3.223, 5.741], [8.082, 9.222, 9.02], [2.188, 3.916, 8.11], [8.272, 7.973, 10.023], [8.61, 3.947, 14.275], [8.873, 7.211, 5.493], [7.969, 4.474, 8.487], [9.904, 9.843, 5.481], [2.728, 4.519, 6.695], [0.429, 6.225, 12.906], [0.227, 0.651, 6.022], [0.451, 7.987, 6.863], [4.494, 1.259, 5.559], [4.303, 6.921, 12.635], [9.09, 10.395, 9.628], [8.319, 4.189, 10.024], [2.564, 8.27, 9.577], [1.884, 1.533, 10.013], [6.246, 7.815, 11.418], [8.563, 2.838, 6.099], [3.257, 1.59, 12.405], [8.208, 5.837, 6.07], [6.893, 1.915, 9.991], [2.876, 1.287, 7.646], [0.122, 0.173, 11.752], [8.455, 3.114, 7.713], [5.592, 3.574, 5.965], [1.346, 3.95, 13.369], [9.53, 8.482, 6.309], [0.432, 0.506, 7.638], [6.58, 5.996, 6.022], [1.726, 0.815, 5.36], [1.324, 8.23, 10.788], [4.114, 5.325, 6.956], [0.811, 6.047, 8.649], [7.326, 1.817, 5.684], [7.779, 8.214, 11.562], [1.843, 1.306, 14.881], [3.348, 1.804, 10.74], [4.737, 8.255, 11.83], [1.43, 6.865, 7.397], [7.616, 2.996, 10.952], [1.761, 5.754, 6.246], [9.813, 7.284, 13.477], [0.789, 4.474, 10.763], [8.563, 4.352, 5.414], [4.906, 9.552, 12.78], [5.712, 1.647, 7.798], [3.937, 8.409, 10.436], [5.797, 2.002, 6.227], [2.211, 9.571, 12.929], [2.737, 7.598, 8.027], [9.898, 2.016, 5.718], [8.292, 2.84, 21.826], [9.766, 9.839, 23.211], [9.761, 10.197, 18.657], [9.768, 2.839, 23.211], [1.929, 8.089, 22.108], [2.004, 8.019, 19.974], [0.562, 4.587, 23.579], [3.042, 6.339, 21.823], [6.551, 3.747, 11.841], [5.763, 6.341, 21.63], [8.621, 1.09, 23.64], [3.37, 4.589, 23.638], [8.29, 6.342, 21.827], [2.983, 4.118, 15.848], [0.64, 2.933, 19.488], [3.612, 0.058, 13.84], [0.561, 8.09, 23.582], [9.443, 10.386, 16.034], [5.762, 9.84, 21.63], [2.918, 8.181, 17.044], [1.941, 4.559, 19.903], [0.997, 6.327, 19.102], [0.516, 2.838, 21.623], [5.81, 1.089, 23.586], [3.044, 2.84, 21.823], [8.622, 8.092, 23.64], [4.516, 2.838, 23.213], [1.444, 1.105, 20.05], [7.179, 1.091, 22.115], [3.369, 1.09, 23.636], [0.845, 4.915, 17.458], [2.158, 9.96, 17.856], [7.181, 4.59, 22.113], [7.365, 3.34, 17.477], [3.184, 4.266, 17.952], [8.231, 0.751, 17.912], [0.513, 9.838, 21.624], [2.072, 2.614, 18.126], [0.514, 6.34, 21.624], [8.622, 4.592, 23.639], [5.949, 9.25, 16.64], [7.177, 8.091, 22.116], [1.931, 4.588, 22.108], [9.729, 4.387, 15.434], [9.218, 4.334, 17.423], [0.922, 9.757, 19.485], [9.876, 4.85, 19.426], [4.513, 9.839, 23.214], [6.899, 7.689, 19.99], [4.729, 8.35, 17.984], [8.372, 6.172, 17.592], [8.33, 6.425, 19.584], [1.93, 1.09, 22.107], [9.766, 6.34, 23.211], [6.625, 0.714, 16.505], [5.811, 4.589, 23.584], [3.112, 6.984, 15.432], [4.514, 6.338, 23.214], [5.765, 2.839, 21.629], [3.047, 3.117, 14.02], [4.416, 1.754, 14.834], [9.927, 7.643, 19.332], [3.368, 8.089, 23.636], [0.976, 7.53, 17.22], [0.561, 1.09, 23.579], [6.288, 7.87, 15.367], [9.695, 2.424, 18.17], [7.135, 1.405, 19.52], [6.157, 3.177, 19.138], [3.041, 9.84, 21.824], [8.29, 9.84, 21.827], [5.809, 8.089, 23.589], [10.406, 8.742, 13.139], [10.178, 0.839, 14.402], [3.004, 6.359, 18.201], [4.704, 2.731, 17.603], [5.049, 6.28, 14.546], [4.73, 6.886, 19.709], [7.152, 4.56, 14.662], [8.426, 7.198, 12.644], [4.736, 4.966, 11.299], [4.36, 4.417, 13.449], [4.75, 4.738, 19.18], [7.562, 9.257, 17.773], [6.29, 2.643, 15.611], [7.248, 4.662, 19.991], [3.054, 1.207, 16.809], [3.918, 9.754, 15.796], [3.704, 3.33, 10.572], [8.103, 9.789, 11.94], [1.206, 5.743, 15.464], [9.386, 8.324, 16.977]]}, "structure_after_r2SCAN": {"cell_angstrom": [10.5, 10.5, 29.0], "elements": "O O O Si O Si Si Si Si O O O Si O O Si O O Si O Si O O Si O Si O Si O Si O O O O O Si O O Si O Si O O O O O O Si O O O O O O O Si O Si Si Si Si O Si O O O O O Si O O O O Hf O Hf Hf O O O O O O O O O Hf Hf O O O Hf O Hf O O O O Hf O Hf O O O Hf O Hf Hf O O O O Hf Hf Hf O Hf Hf O Hf O O O Hf Hf Hf O O O Hf O Hf O O O O O O O O Hf O O O O Y O O Y Y O O Y O O O Gd O Gd O O O Y Y", "tags": "10100111100101111100001100001000111111010101001000010001111010110101010022122122122221112121112222212211211121221221111211112212122111212111122211111111111111111111", "positions_angstrom": [[3.014, 5.683, 10.084], [8.64, 5.703, 7.64], [2.188, 9.747, 9.082], [5.654, 4.928, 6.831], [6.681, 10.021, 8.94], [5.885, 0.919, 9.204], [0.419, 4.475, 12.198], [0.976, 9.094, 11.91], [1.772, 4.925, 9.418], [6.353, 4.644, 8.277], [8.553, 8.902, 7.522], [8.79, 1.839, 11.486], [1.719, 0.686, 8.621], [8.558, 2.029, 14.339], [9.896, 6.785, 14.895], [9.116, 0.3, 11.142], [4.496, 0.672, 10.012], [9.398, 4.067, 12.694], [2.967, 1.622, 6.052], [2.766, 3.223, 5.741], [8.082, 9.222, 9.02], [2.188, 3.916, 8.11], [8.382, 7.946, 9.962], [8.699, 3.664, 14.133], [8.873, 7.211, 5.493], [7.969, 4.474, 8.487], [9.904, 9.843, 5.481], [2.728, 4.519, 6.695], [0.502, 6.042, 12.704], [0.227, 0.651, 6.022], [0.451, 7.987, 6.863], [4.494, 1.259, 5.559], [4.488, 6.714, 12.526], [9.107, 10.383, 9.604], [8.333, 4.162, 10.013], [2.566, 8.266, 9.543], [1.864, 1.51, 10.018], [6.321, 7.725, 11.216], [8.563, 2.838, 6.099], [3.289, 1.388, 12.313], [8.208, 5.837, 6.07], [6.826, 1.911, 10.019], [2.876, 1.287, 7.646], [0.136, 0.044, 11.759], [8.455, 3.114, 7.713], [5.592, 3.574, 5.965], [1.433, 3.757, 13.265], [9.53, 8.482, 6.309], [0.432, 0.506, 7.638], [6.58, 5.996, 6.022], [1.726, 0.815, 5.36], [1.282, 8.128, 10.658], [4.114, 5.325, 6.956], [0.811, 6.047, 8.649], [7.326, 1.817, 5.684], [7.839, 8.109, 11.489], [1.935, 1.006, 14.763], [3.374, 1.678, 10.679], [4.828, 8.078, 11.729], [1.43, 6.865, 7.397], [7.654, 2.949, 10.935], [1.761, 5.754, 6.246], [9.881, 7.053, 13.331], [0.812, 4.287, 10.647], [8.563, 4.352, 5.414], [5.016, 9.376, 12.667], [5.712, 1.647, 7.798], [3.928, 8.285, 10.413], [5.797, 2.002, 6.227], [2.272, 9.356, 12.779], [2.737, 7.598, 8.027], [9.898, 2.016, 5.718], [8.496, 2.353, 21.532], [9.969, 9.352, 22.917], [9.898, 9.722, 18.41], [9.971, 2.352, 22.917], [2.132, 7.602, 21.814], [2.182, 7.564, 19.703], [0.765, 4.1, 23.284], [3.245, 5.852, 21.529], [6.65, 3.713, 11.881], [5.966, 5.854, 21.335], [8.824, 0.603, 23.345], [3.573, 4.102, 23.343], [8.494, 5.855, 21.533], [3.188, 3.809, 15.71], [0.802, 2.469, 19.232], [3.679, -0.196, 13.7], [0.764, 7.603, 23.287], [9.516, 10.022, 15.866], [5.965, 9.352, 21.336], [3.069, 7.757, 16.832], [2.12, 4.104, 19.65], [1.162, 5.871, 18.87], [0.718, 2.351, 21.329], [6.013, 0.602, 23.292], [3.247, 2.352, 21.528], [8.824, 7.604, 23.346], [4.719, 2.351, 22.919], [1.611, 0.626, 19.766], [7.382, 0.604, 21.821], [3.572, 0.603, 23.342], [0.971, 4.498, 17.246], [2.295, 9.504, 17.622], [7.384, 4.103, 21.819], [7.534, 2.862, 17.297], [3.373, 3.86, 17.77], [8.378, 0.3, 17.659], [0.716, 9.351, 21.33], [2.223, 2.233, 17.896], [0.716, 5.853, 21.33], [8.825, 4.105, 23.344], [6.08, 8.869, 16.374], [7.38, 7.604, 21.822], [2.134, 4.101, 21.814], [9.856, 4.018, 15.271], [9.366, 3.865, 17.228], [1.061, 9.281, 19.223], [10.046, 4.368, 19.205], [4.716, 9.352, 22.92], [7.103, 7.219, 19.715], [4.896, 7.915, 17.712], [8.54, 5.702, 17.373], [8.516, 5.936, 19.346], [2.133, 0.603, 21.813], [9.97, 5.853, 22.916], [6.765, 0.311, 16.269], [6.014, 4.102, 23.289], [3.229, 6.62, 15.217], [4.717, 5.851, 22.919], [5.968, 2.352, 21.335], [3.129, 2.855, 13.889], [4.481, 1.453, 14.668], [10.091, 7.171, 19.106], [3.572, 7.602, 23.341], [1.125, 7.104, 17.007], [0.764, 0.603, 23.284], [6.456, 7.527, 15.093], [9.874, 1.954, 17.924], [7.304, 0.939, 19.306], [6.324, 2.699, 18.943], [3.244, 9.353, 21.53], [8.493, 9.353, 21.533], [6.012, 7.602, 23.294], [10.457, 8.542, 13.071], [10.285, 0.548, 14.292], [3.172, 5.922, 17.964], [4.867, 2.288, 17.459], [5.201, 5.904, 14.4], [4.923, 6.469, 19.444], [7.263, 4.276, 14.591], [8.471, 7.043, 12.529], [4.804, 4.832, 11.148], [4.389, 4.154, 13.267], [4.967, 4.331, 18.946], [7.663, 8.843, 17.543], [6.397, 2.282, 15.416], [7.45, 4.17, 19.734], [3.224, 0.789, 16.666], [4.052, 9.364, 15.563], [3.835, 3.162, 10.473], [8.148, 9.682, 11.92], [1.306, 5.416, 15.298], [9.489, 7.896, 16.808]]}, "run_times": ["melt and quench of 2 cells with the learned potential PET-MAD, 64 runs (164 atoms): 2,762 to 4,802 s each on 4 vCPUs (AMD EPYC, Intel Xeon).", "r²SCAN relaxation in VASP, 128 runs (164 atoms): 996 to 7,577 s each on 16 vCPUs (AMD EPYC, Intel Xeon).", "HSE06 single point in VASP, 4 runs (164 atoms): 1,537 to 2,194 s each on 16 vCPUs (AMD EPYC, Intel Xeon)."]}